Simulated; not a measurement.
{"fragment": "Ir(CH3C(O)CHC(CH2)O)", "formula": "IrC5H6O2", "face": "Ir(100)", "about": "Part of a network of reactions for the thermal atomic layer deposition of Ir on itself. The slab was cut from the crystal at rev-vdW-DF2's lattice (a = 3.859 Å), and is 7.7 Å thick, with its lowest 60% of atoms held. In rev-vdW-DF2 its surface energy is 22% above that of the lowest face that was tried, (111). In rev-vdW-DF2's tests of this slab with Cl, CO and an adatom, a finer k-mesh than the energies' moved an energy of adsorption by up to 0.009 eV (0.5%), a wider cell (where the site was the same) by 0.02 eV (0.9%), and more held layers by 0.06 eV (3.3%), where the percentages are of those energies' mean size. This face is as it was cut. A real clean Ir(100) takes on a denser, nearly hexagonal top layer, which many adsorbates undo, and which wasn't calculated.", "method": "Plane-wave PAW DFT. rev-vdW-DF2 made the structures and vibrations, from starts that learned potentials proposed, and r²SCAN+rVV10, optB88-vdW and RPBE are single points on those structures. optB88-vdW is close kin to rev-vdW-DF2, so their agreement shows little, and RPBE has no dispersion, so it binds large fragments too weakly. A star marks what is adsorbed. Each fragment is alone in its cell on a clean face, where a film that grows is crowded and rough. Energies are electronic, with no zero-point energy unless they say so. The slab is Ir80, with its lowest 48 atoms held, in a cell of 1.19 nm² by 25 Å, with a dipole correction. Its k-mesh is 2×2 shifted for structures and 3×3 shifted for energies, which are extrapolated from a Gaussian smearing of 0.2 eV. Each energy had a search for lower electronic states. rev-vdW-DF2's also tested for a magnet, and the other methods have spin only where it found one. Free molecules and solids were relaxed in rev-vdW-DF2 too, in cells and meshes of their own, and each method has one cutoff for them and the slab. Atoms count as bonded within 1.22 times the sum of their covalent radii plus 0.1 Å, and hollows of different stacking aren't told apart. Wavenumbers are with the slab held still, so by the reduced mass the stretch of a bond to one of its atoms is too low, by up to about half where that atom is much the lighter.", "search": "The learned potential PET-MAD relaxed 112 starts, which were made by docking it at random sites. It then tried 96 changes to the lowest. Another learned potential relaxed 144 more starts. DFT relaxed 5 of the proposed structures.", "known_errors": ["Against 9 binding energies of H, O and small molecules on Ru, Rh and Ir, derived from measurements, the mean absolute error was 0.33 eV (29% of the mean size) in rev-vdW-DF2, 0.49 (43%) in r²SCAN+rVV10, 0.33 (29%) in optB88-vdW and 0.29 (25%) in RPBE. In rev-vdW-DF2, all of them were too strong. RPBE's error is mostly that of NH₃ and two alkanes, which it binds too weakly or not at all. In rev-vdW-DF2, 7 differences between them of over 0.2 eV (0.61 on average) were 25% off, and 100% had the right sign. So rev-vdW-DF2 missed our pass mark (0.2 eV and 25%, with differences under 50% off and 85% right in sign). Trends between faces are barely tested. No measured case had a halogen, a precursor or a large ligand, or was on Mo or a compound.", "In all 26 whole reactions that were checked against tabulated enthalpies (of metal halides, carbonyls and RuO₄), all four methods put the way from the gaseous precursor to the film too far uphill, by a mean 1.6 to 1.9 eV a molecule (47% to 57% of the mean size). Their spread doesn't show this error, and how it's shared among the steps is unknown.", "A random 75 early fragments were searched again, about three times as hard and from another seed. In rev-vdW-DF2 that found a state over 0.1 eV lower (3% of a mean formation energy) in 6 of them, by at most 0.8 eV. The larger ones among them had had about 50 to 65 starts on PET-MAD, where later ones have 112."], "first_starts_that_became_something_else_on_PET-MAD": {"Ir(CH3C(O)CC(CH2)O)* + H*": 11, "Ir* + CH3C(O)CHC(CH2)O*": 1, "Ir(CH3C(O)CHC(C)O)* + 2 H*": 1, "IrH(CH3C(O)CC(CH2)O)*": 1, "others": 1}, "formation_energy_eV": {"reaction": "Ir(solid) + 5 CH4(g) + 2 H2O(g) → Ir(CH3C(O)CHC(CH2)O)* + 9 H2(g)", "rev-vdW-DF2": 4.48, "r²SCAN+rVV10": 4.79, "optB88-vdW": 4.3, "RPBE": 6.89, "range": "2.59 eV, 51% of their mean size (0.49 eV without RPBE)", "signs": "agree"}, "in_rev-vdW-DF2": {"bonded": "Ir to 4 Ir; C to 1 Ir (×2); O to 2 Ir", "bonds_to_the_slab_Å": {"Ir1–Ir(s)": [2.54, 2.55, 2.57, 2.58], "C2–Ir(s)": [2.14], "O6–Ir(s)": [2.16, 2.28], "C7–Ir(s)": [2.2]}, "own_bonds_Å": {"C2–C5": 1.45, "C5–O6": 1.34, "C5–C7": 1.46, "C7–C9": 1.47, "C9–C10": 1.5, "Ir1–O14": 2.06, "C9–O14": 1.27}, "bader_charge_e": -0.45, "bader_charges_e": {"Ir1": 0.2, "C2": -0.11, "C5": 0.58, "O6": -1.02, "C7": -0.11, "C9": 0.81, "C10": 0.01, "O14": -1.1}, "work_function_eV": {"clean": 5.81, "with_it": 4.74}, "d_band_centre_of_the_bonded_atoms_when_clean_eV": -2.02, "largest_move_of_a_slab_atom_Å": 0.12, "wavenumbers_cm-1": "82 91 105 114 131 139 155 174 198 266 283 323 404 409 436 508 529 600 637 746 816 880 911 950 968 989 1002 1143 1211 1263 1336 1358 1397 1412 1421 1440 2927 3001 3001 3015 3043 3081", "poses_and_their_eV_above_it_on_the_structures_mesh": [["Ir to 4 Ir; C to 1 Ir (×2); O to 2 Ir", 0.0], ["Ir to 4 Ir; C to 1 Ir (×3); O to 1 Ir", 0.12], ["Ir to 4 Ir; C to 1 Ir (×4); O to 1 Ir", 0.13], ["Ir to 4 Ir; C to 1 Ir (×3); O to 2 Ir", 0.2], ["Ir to 4 Ir; C to 1 Ir (×2)", 0.3]], "structure_Å": "Ir1 0.00 0.00 1.72; C2 -3.74 -4.05 2.18; H3 -3.12 -4.90 2.48; H4 -4.69 -3.97 2.73; C5 -3.01 -2.82 2.01; O6 -1.72 -2.86 1.69; C7 -3.63 -1.51 2.25; H8 -4.64 -1.59 2.67; C9 -2.90 -0.37 2.81; C10 -3.73 0.74 3.42; H11 -3.77 0.57 4.51; H12 -4.75 0.76 3.01; H13 -3.24 1.71 3.25; O14 -1.64 -0.28 2.94; Ir(s) -1.29 -1.37 0.02; Ir(s) -1.34 1.40 0.02; Ir(s) 1.43 -1.38 0.07; Ir(s) 1.42 1.35 0.09; Ir(s) -4.08 -4.16 0.08; Ir(s) -1.28 -4.20 0.05; Ir(s) -4.06 -1.33 0.10"}, "run_times": ["a search for a fragment's poses with the learned potential PET-MAD (94 atoms): 1,126 s on 16 vCPUs (Intel Xeon).", "relaxations with a learned potential, and not DFT (94 atoms): 39 s on one shared H100.", "rev-vdW-DF2 relaxation of a slab, 6 runs (80 to 94 atoms): 58 to 813 s each on 16 vCPUs (AMD EPYC, Intel Xeon).", "rev-vdW-DF2 single point on a slab, with a search for lower electronic states, 3 runs (80 to 94 atoms): 29 to 641 s each on 16 vCPUs (AMD EPYC, Intel Xeon).", "r²SCAN+rVV10 single point on a slab, with a search for lower electronic states, 2 runs (80 to 94 atoms): 193 to 246 s each on 16 vCPUs (AMD EPYC).", "optB88-vdW single point on a slab, with a search for lower electronic states, 2 runs (80 to 94 atoms): 49 to 219 s each on 16 vCPUs (AMD EPYC, Intel Xeon).", "RPBE single point on a slab, with a search for lower electronic states, 2 runs (80 to 94 atoms): 56 to 92 s each on 16 vCPUs (AMD EPYC, Intel Xeon).", "rev-vdW-DF2 force constants of an adsorbate by finite differences in the DFT code, 3 runs (94 atoms): 587 to 776 s each on 16 vCPUs (AMD EPYC)."]}